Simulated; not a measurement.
{"material": "amorphous Si₆₆H₃₄ at 2.218 g/cm³", "nominal_atomic_percent": {"H": 34.0, "Si": 66.0}, "how_its_cells_were_made": "Learned potentials (NEPs) cooled 6 melts of about 130 atoms (starting temperature 1800 to 2100 K) at 4 to 300 K/ps, at the stated density. Of several coolings of each, the amorphous one of lowest energy was annealed by the learned potential PET-MAD. The amorphous ones were 5 from NEP89 and 1 from the NEP fitted to PBEsol. VASP, in r²SCAN+rVV10 without spin, then relaxed each glass's atoms at 0 K. Springs hindered gas molecules from forming while it was hot. The density is an input. So fast a quench leaves far more dangling bonds than a real film has, and the composition may really crystallise or unmix.", "cell": "Number 4 of 6. One cell's values scatter about the glass's.", "atoms_in_the_cell": {"H": 44, "Si": 86}, "structure": {"method": "A learned potential's quench, last relaxed in r²SCAN+rVV10 by our DFT code.", "cubic_cell_side_angstrom": 12.257, "positions_angstrom": {"H": [[6.89, 7.78, 9.31], [3.1, 7.91, 2.91], [1.39, 10.87, 0.15], [5.35, 11.05, 10.33], [5.61, 6.57, 2.1], [4.81, 9.02, 7.24], [2.29, 8.49, 5.34], [4.19, 8.44, 4.91], [3.49, 8.03, 7.82], [4.79, 7.19, 9.93], [8.77, 8.77, 2.27], [5.42, 4.75, 4.26], [4.74, 6.44, 3.95], [8.46, 9.16, 6.98], [2.34, 9.44, 9.08], [2.24, 8.28, 0.87], [8.4, 7.81, 5.43], [11.04, 1.64, 10.76], [1.37, 8.8, 7.58], [9.5, 6.67, 7.39], [8.42, 4.96, 6.5], [0.31, 0.02, 11.09], [11.18, 7.76, 2.49], [9.78, 3.11, 3.73], [7.63, 4.68, 3.53], [9.63, 9.13, 4.23], [4.45, 8.45, 1.17], [8.5, 8.84, 10.54], [10.77, 8.18, 6.36], [0.26, 9.67, 5.77], [5.74, 8.67, 11.55], [8.08, 2.89, 2.85], [6.58, 7.53, 6.95], [0.69, 11.28, 4.33], [5.75, 9.26, 9.24], [0.58, 10.68, 8.8], [4.41, 0.04, 1.47], [8.28, 7.0, 3.38], [6.78, 6.06, 5.08], [4.93, 5.86, 6.24], [3.01, 4.41, 4.98], [0.25, 7.48, 9.04], [4.13, 0.34, 11.19], [1.13, 7.47, 2.97]], "Si": [[7.58, 11.68, 4.33], [1.71, 11.29, 1.53], [6.44, 4.81, 8.93], [9.64, 10.62, 4.39], [10.63, 4.82, 9.72], [6.6, 11.36, 11.05], [10.19, 11.46, 10.33], [0.01, 1.98, 5.17], [3.2, 11.98, 10.2], [0.12, 2.34, 2.94], [9.39, 5.71, 1.05], [0.15, 4.6, 3.48], [11.37, 6.91, 0.99], [4.87, 1.79, 7.81], [0.38, 0.35, 6.68], [2.9, 6.73, 8.22], [1.15, 3.86, 7.94], [2.47, 11.59, 6.39], [0.69, 4.84, 10.02], [9.67, 4.08, 11.71], [8.87, 12.23, 7.39], [1.75, 1.34, 1.67], [4.27, 3.28, 11.46], [10.59, 5.3, 4.75], [5.6, 11.02, 5.19], [10.67, 1.32, 1.83], [3.41, 2.41, 4.93], [4.95, 8.62, 10.3], [9.97, 2.21, 4.89], [3.85, 5.52, 11.81], [11.26, 8.17, 9.5], [10.13, 2.97, 8.42], [1.68, 8.42, 11.76], [6.58, 2.59, 6.42], [7.82, 2.82, 12.1], [0.32, 10.5, 3.12], [11.6, 7.18, 5.64], [11.09, 3.67, 6.34], [10.62, 11.32, 2.33], [11.38, 10.32, 8.68], [9.61, 6.68, 8.87], [7.57, 6.62, 9.92], [2.94, 9.73, 10.4], [10.76, 11.21, 6.55], [5.63, 2.75, 9.72], [8.49, 1.91, 1.82], [5.53, 10.31, 7.35], [1.64, 9.45, 6.29], [2.28, 2.21, 11.87], [8.12, 1.17, 5.63], [8.29, 10.19, 9.98], [3.76, 0.03, 4.56], [6.68, 10.67, 1.0], [4.54, 5.22, 7.53], [6.97, 0.29, 2.3], [2.99, 5.0, 1.68], [1.13, 6.03, 6.82], [11.12, 2.33, 12.06], [0.1, 1.82, 8.46], [5.49, 8.88, 4.35], [8.77, 5.6, 3.29], [7.2, 1.29, 10.53], [1.95, 5.43, 4.76], [10.28, 10.36, 0.19], [6.97, 7.45, 5.52], [0.64, 3.72, 11.99], [3.39, 6.53, 3.37], [8.4, 9.14, 0.87], [3.77, 11.31, 2.39], [5.07, 9.42, 2.12], [7.78, 10.23, 7.76], [5.83, 6.0, 0.75], [11.65, 8.63, 11.76], [7.77, 7.02, 12.23], [3.25, 3.26, 7.13], [8.06, 3.95, 7.53], [3.27, 2.74, 2.62], [1.23, 0.89, 10.29], [5.93, 3.66, 0.78], [0.71, 5.33, 1.37], [5.55, 2.2, 2.53], [4.08, 11.92, 8.08], [5.52, 3.3, 4.55], [0.03, 8.22, 3.61], [9.16, 1.08, 9.37], [2.2, 6.53, 10.47]]}}, "density": {"method": "It's an input.", "g_per_cm3": 2.22}, "pressure": {"method": "The static pressure at that density, in r²SCAN+rVV10 by our DFT code.", "known_error": "It was within 1.5 GPa of VASP's in 19 films. It depends on the quench, and isn't a prediction of a deposited film's stress.", "gpa": 6.8}, "thermal_conductivity": {"method": "Calculated by the harmonic theory of Allen and Feldman, in r²SCAN+rVV10 without spin, by our plane-wave PAW DFT code. That relaxed the cell's atoms again at its volume, to 0.003 eV/Å, and found its force constants by perturbation theory, at 500 eV and the k-point (¼, ¼, ¼). They were interpolated to 4×4×4 wavevectors. The long-ranged forces of the Born charges are left out in this cell, where the filled and empty levels at that k-point, which may be a defect's, lie within 0.5 eV, and the levels there are smeared by 0.05 eV. A mode's diffusivity sums its couplings to the others by the heat flux, and we gave that sum's delta function a Gaussian's standard deviation of 1.2 meV, which is four spacings of the lower half of the modes. The modes have Bose–Einstein statistics, and the structure is frozen at every temperature. Anharmonicity, the long free paths of sound waves, any electrons' heat and a film's interfaces are left out.", "known_error": "It failed its check, and can read far too low. For 17 films of silicon nitride, silicon and carbon at room temperature, it gave a median 0.7 of the measured value, and 0.4 to 1.0 for eight in ten. It told them apart no better than one constant does. Hydrogenated silicon came out at a third of the measured value, and a bulk diamond-like carbon at under a tenth. Three carbon films read 0.8 to 1.5 at room temperature, and 0.4 to 0.9 at 100 K.", "at_300_k_w_per_m_k": 0.603, "along_x_y_and_z_at_300_k_w_per_m_k": [0.646, 0.567, 0.595], "by_temperature_w_per_m_k": {"100 K": 0.366, "150 K": 0.469, "200 K": 0.533, "250 K": 0.575, "300 K": 0.603, "400 K": 0.635, "500 K": 0.653, "600 K": 0.663}}, "run_times": ["r²SCAN+rVV10 relaxation, perturbation theory and Allen–Feldman sums in our DFT code (130 atoms): 1,610 s on 16 vCPUs (AMD EPYC)."]}